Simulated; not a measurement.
{"formula": "SmBr3", "space_group": "Cmcm", "property": "lattice thermal conductivity", "of": {"temperature_K": 600}, "method": {"name": "the phonons' Boltzmann equation with three-phonon, four-phonon and isotope scattering, and wave-like tunnelling between branches, on forces from r²SCAN+rVV10", "program": "Our DFT code, phono3py 4.13 and FourPhonon 1.3, with our own scripts for the force constants", "known_error": "In our test of r²SCAN+rVV10 near 300 K on 14 crystals of layers or chains, and none of molecules, it was typically a factor of 1.4 from the measured value, and mostly too high."}, "notes": ["The conductivity is a mean over directions, for the perfect lattice as it is at 0 K, whether or not that survives to this temperature.", "The force constants were fitted to the forces in 140 randomly displaced supercells, with Born charges found by perturbation theory in our DFT code with r²SCAN.", "Across weak bonds the value is the least sure: in three layered crystals, other random supercells moved it by 11 to 24%, and the ratio of the best direction to the worst by up to 37%.", "The strongest bonds set the cubic forces' share, which says little of a loosely held atom.", "The carriers' medians are weighted by the heat that each mode carries, and that of the free path needn't be the product of the other two. These medians follow whichever modes still carry the heat, so more scattering can raise them.", "The carriers' speed along a direction is only its part that way, and the figures that name no direction are of the mean.", "Branches are counted from the lowest at each wavevector.", "The phonons' mesh has 1,190 wavevectors, and a listed mode's share of the heat is that of all its equivalent wavevectors together. The modes nearest Γ also stand for the longer waves that the mesh misses, so their shares, and those of the lowest frequencies, depend on the mesh.", "Tunnelling between branches is in the conductivity, and is left out of the shares of the heat and of the medians.", "The 4f levels of Sm, which scatter phonons and hold heat in a real crystal, are left out.", "An element's sites are numbered in the order in which the structure lists them.", "Wavevectors q are in the reciprocal axes of the conventional cell. After ≡ comes the shortest equivalent one.", "Our tests of these vibrations against measurement had no crystal with a partly filled 4f shell in the core.", "The remaining notes are on the crystal's structure and ground state.", "Only estimates put some other structures of this formula higher, so one may still be lower. They rest partly on a stored DFT result in VASP's r²SCAN+rVV10, shifted by a fit to the scale of our DFT code's r²SCAN+rVV10, and partly on a structure that a learned potential relaxed, and DFT didn't.", "Sm is calculated as trivalent, with its 4f electrons held in the core, so their moment and levels are left out. Its PAW file is pslibrary's, regenerated with an added f projector that was set by agreement with VASP.", "Sm's empty 4f level may really lie below the conduction band, and narrow the gap.", "The gap in r²SCAN+rVV10 is usually too narrow, unless a real 4f level lies inside it."], "caution": "Some of these results are doubtful; see the notes after them.", "values": {"conductivity_W_per_m_K": 1.0, "conductivity_by_axis_W_per_m_K": {"a": 1.6, "b": 0.34, "c": 1.1}, "isotopically_pure_conductivity_W_per_m_K": 1.0, "conductivity_in_100_nm_grains_W_per_m_K": 0.9, "conductivity_by_axis_within_one_100_nm_grain_W_per_m_K": {"a": 1.4, "b": 0.27, "c": 1.1}, "frequency_below_which_heat_is_carried_in_100_nm_grains_cm-1": {"50%": 44, "90%": 119}, "percent_of_heat_by_the_lowest_three_branches_in_100_nm_grains": 60, "lattice_thermal_diffusivity_mm2_per_s": 0.74, "isochoric_heat_capacity_MJ_per_m3_K": 1.41, "heat_carriers": {"median_free_path_nm": 6.3, "median_speed_km_per_s": 1.6, "median_lifetime_ps": 3.8, "percent_of_heat_capacity_that_carries_half_the_heat": 2.8}, "heat_carriers_along_the_best_direction": {"median_speed_km_per_s": 1.6, "median_lifetime_ps": 4.0, "percent_of_heat_capacity_that_carries_half_the_heat": 1.4}, "heat_carriers_along_the_worst_direction": {"median_speed_km_per_s": 1.0, "median_lifetime_ps": 13, "percent_of_heat_capacity_that_carries_half_the_heat": 0.18}, "frequency_below_which_heat_is_carried_cm-1": {"50%": 40, "90%": 111}, "percent_of_heat_by_frequency_cm-1": {"0 to 20": 21, "20 to 40": 29, "40 to 60": 20, "60 to 80": 11, "80 to 100": 7, "100 to 120": 3, "120 to 140": 3, "140 to 160": 3, "over 160": 2}, "percent_of_heat_by_branch": {"1": 21, "2": 18, "3": 27, "4": 8, "5": 7, "6": 3, "7 to 24": 17}, "modes_that_carry_the_most_heat": [{"branch": 3, "at": "q = (1/17, 0, 0)", "equivalent_wavevectors": 2, "frequency_cm-1": 18, "speed_km_per_s": 3.7, "lifetime_ps": 48, "percent_of_heat": 3.7}, {"branch": 3, "at": "q = (1/17, 1/5, 0)", "equivalent_wavevectors": 4, "frequency_cm-1": 21, "speed_km_per_s": 3.2, "lifetime_ps": 21, "percent_of_heat": 2.3}, {"branch": 3, "at": "q = (1/17, 1/5, 1/7)", "equivalent_wavevectors": 8, "frequency_cm-1": 28, "speed_km_per_s": 3.4, "lifetime_ps": 8.1, "percent_of_heat": 1.8}, {"branch": 3, "at": "q = (0, 1/5, 0)", "equivalent_wavevectors": 2, "frequency_cm-1": 11, "speed_km_per_s": 2.1, "lifetime_ps": 59, "percent_of_heat": 1.7}, {"branch": 3, "at": "q = (1/17, 0, 1/7)", "equivalent_wavevectors": 4, "frequency_cm-1": 26, "speed_km_per_s": 3.6, "lifetime_ps": 8.2, "percent_of_heat": 1.1}, {"branch": 1, "at": "q = (1/17, 1/5, 0)", "equivalent_wavevectors": 4, "frequency_cm-1": 10, "speed_km_per_s": 1.4, "lifetime_ps": 50, "percent_of_heat": 1.1}, {"branch": 2, "at": "q = (1/17, 0, 0)", "equivalent_wavevectors": 2, "frequency_cm-1": 11, "speed_km_per_s": 2.2, "lifetime_ps": 40, "percent_of_heat": 1.1}, {"branch": 2, "at": "q = (1/17, 1/5, 0)", "equivalent_wavevectors": 4, "frequency_cm-1": 12, "speed_km_per_s": 2.0, "lifetime_ps": 26, "percent_of_heat": 1.1}], "heat_capacity_weighted_anharmonic_linewidth_percent_of_frequency": 5.3, "cubic_forces_at_classical_thermal_displacements_percent_of_harmonic": 25, "four_phonon_percent_of_heat_carrying_phonons_scattering": 13, "tunnelling_percent_of_conductivity": 13}, "structure": {"cell": {"a": 4.03, "b": 12.712, "c": 9.103}, "sites": [["Sm", "4c", 0, 0.2428, 0.25], ["Br", "4c", 0, 0.582, 0.25], ["Br", "8f", 0, 0.1458, 0.5657]], "relaxed_in": "r²SCAN+rVV10", "starting_structure": "a calculated one from the Materials Project"}, "ground_state": {"method": "r²SCAN+rVV10", "program": "our DFT code", "energy_above_hull_meV_per_atom": 0, "magnetic_order_without_4f_moments": "none"}, "notes_on_the_results": {"notes": ["The conductivity would be 14% higher without four-phonon scattering, and 2% lower in the relaxation-time approximation.", "Our own correction for the longest sound waves, which phono3py's mesh samples poorly, gives 7% of the conductivity.", "The grains' walls are taken to scatter every phonon. The conductivity in grains includes 0.13 W/(m K) of tunnelling, which was calculated again with the walls' scattering added to the modes' widths. The values by axis within one grain include tunnelling.", "Tunnelling isn't calculated again for the mean values without four-phonon scattering and with one isotope of each element, but is held at 0.13 W/(m K).", "By the fitted force constants, the lowest optical mode at Γ is 55 cm⁻¹, moving the atoms mostly along b, with 59% of its kinetic energy on Sm and 41% on Br (29% on Br1 and 12% on Br2); and the lowest mode of the waves that double the cell, at the zone-boundary point q = (1, 0, 0) ≡ (0, 1, 0), is 20 cm⁻¹, moving the atoms mostly along c, with 58% of its kinetic energy on Br (38% on Br2 and 21% on Br1) and 42% on Sm. Under 40 cm⁻¹ the fit can be off by tens of cm⁻¹, and can hide a weak instability. A mode can be low because its atoms are heavy, so these shares needn't show which atom is held most loosely.", "At 600 K its phonons are strongly damped. Heat then also shifts their frequencies, which is left out, and can change the value by a third or more.", "A separate calculation of its harmonic spectrum, by frozen waves, found no imaginary mode at its own wavevectors."]}, "run_times": {"this_property": ["Drawing of randomly displaced supercells: 1 s on 4 vCPUs (Intel Xeon).", "Our DFT code, r²SCAN+rVV10 single point, 68 runs: from 5 s (40 atoms, 4 k-points) to 13 s (40 atoms, 6 k-points) on 16 vCPUs (AMD EPYC), summing to 9.6 min.", "Our DFT code, r²SCAN+rVV10 single point, 76 runs: from 10 s (24 atoms, 4 k-points) to 22 s (40 atoms, 3 k-points) on 4 vCPUs (AMD EPYC), summing to 18 min.", "Our DFT code, r²SCAN DFPT permittivity and Born charges with their ground state (8 atoms, 40 k-points, 80-point k-mesh for the field's response in a reduced basis, 192-point k-mesh for the sum of the electric susceptibility): 2.4 min on 4 vCPUs (AMD EPYC).", "phono3py and FourPhonon, phonon Boltzmann transport with three-phonon scattering and randomly sampled four-phonon processes, after a fit of force constants to given forces (8 atoms, 1,190 three-phonon q-points): 3.1 min on 16 vCPUs (Intel Xeon).", "Together these used 4.8 vCPU-hours."]}}